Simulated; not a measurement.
{"material": "amorphous SiO₂/largely crystalline HfO₂ with an oxide layer of 75% W and 25% Mo", "family": "dipole layers between amorphous silica and largely crystalline hafnia", "design": {"dopant": "W", "codopant": "Mo", "share": 25}, "added_cations_1e14_per_cm2": {"Mo": 1.81, "W": 5.44}, "method": "Learned potentials made this structure. NEP89 quenched the two films, and PET-MAD relaxed them, and then, with every mass set to 25 u, melted the middle of the stack at 5000 K, held it at 3200 K for 4.5 ps, cooled it to 1400 K in 9 ps and then to 100 K, and relaxed it. r²SCAN at 500 eV (PAW, Γ point, dipole correction) then relaxed it for up to 12 steps, towards 0.12 eV/Å. Atoms tagged 0 stayed where the potentials put them, and those tagged 2 moved as one body. The undoped stacks' and crystalline oxides' values were calculated beforehand in the DFT code, with the same PAW files. A threshold shift is the vacuum step of a blank, which is the same stack with a layer of HfO₂, less this stack's.", "check_against_measurements": "This method missed its check: for six elements, differences between mean shifts were 0.32 V off, where 0.25 was allowed and predicting no change gives 0.44. That supports a large change's direction, and not its size. The other quantities are unchecked. No measured shift was compared for Mo. No measured shift was compared for W.", "limits": "There is no silicon channel, gate metal or fixed charge, and the layer was put at the interface by hand. The potentials have no explicit long-range electrostatics. PET-MAD's energies favour large dipoles more than r²SCAN's do, so it probably exaggerates differences between layers. The slab's free faces can set its gap. The melt's height is fixed by an assumed volume for each oxide, which the added thickness mostly repeats.", "note": "This is one small glass. Its step scatters from glass to glass by 0.6 to 1.2 V, depending on the layer, so only the mean of many is a prediction. A state's shares are as the DFT code divides it among the atoms, and another division would give other shares.", "zero_of_the_shifts": "The blank only adds HfO₂ to HfO₂, which should shift nothing, yet its vacuum step lies 0.26 ± 0.05 V from that of the stack with no layer, for an unknown cause. So the zero of these shifts is unsure by about that much, and those from the blank were mostly more negative than the measured ones. This layer's mean shift is negative from the blank and positive from the stack with no layer, so the calculation doesn't show which way it moves a threshold.", "threshold_shift_of_all_cells_V": {"mean": -0.197, "standard_error": 0.074, "cells": 125, "mean_from_the_stack_with_no_layer": 0.069}, "r2SCAN": {"vacuum_step_hafnia_less_silica_eV": 0.494, "slab_gap_eV": 0.287, "highest_filled_state_shares": {"Si": 0.01, "O": 0.95, "Hf": 0.04, "W": 0.0, "Mo": 0.0}, "lowest_empty_state_shares": {"Si": 0.03, "O": 0.39, "Hf": 0.0, "W": 0.0, "Mo": 0.58}, "threshold_shift_V": -2.121, "largest_force_left_eV_per_angstrom": 0.458, "dopants": {"Mo": {"effective_coordination_number": 4.51, "oxygen_bond_angstrom": 1.825, "share_of_its_oxygens_on_Si": 0.6, "share_of_its_oxygens_on_Hf": 0.0}, "W": {"effective_coordination_number": 4.19, "oxygen_bond_angstrom": 1.813, "share_of_its_oxygens_on_Si": 0.2, "share_of_its_oxygens_on_Hf": 0.4}}, "Si_O_Si_bridges": 41, "oxygens_on_one_Si": 14, "O_O_bonds": 0}, "structure_from_the_learned_potentials": {"cell_angstrom": [10.5, 10.5, 31.0], "elements": "Si Si O O Si O O Si O Si Si Si O O O O Si Si O O O O Si O O O O O Si O Si O O O O O Si O Si O Si O O O O O O O O O Si O Si Si Si Si O Si O O O O O Si Si O O O O O O Si O O O O O O Hf O O O O O Hf O O Hf O Hf O O Hf O O O Hf Hf O Hf Hf O O Hf O O O O Hf Hf O Hf Hf Hf O O O O Hf O O O O O O O Hf O Hf Hf O O Hf O O O O Hf Hf Hf O Hf O O O O O W W O O W Mo W O W O O O O O O O O O Mo O O O O O O O O W O", "tags": "10011110111001011101001010100101101010011100011111101000111000010011101011221221211222222111112112122221121222212121111222111111212221212121112211111111111111111111111111111111", "positions_angstrom": [[5.882, 2.903, 13.405], [10.06, 7.42, 6.394], [2.42, 7.739, 7.532], [3.34, 8.029, 9.851], [10.287, 10.424, 13.904], [0.734, 3.449, 9.611], [6.505, 5.377, 10.44], [6.4, 3.985, 6.94], [5.332, 0.018, 10.676], [2.08, 1.252, 12.134], [8.486, 9.827, 18.553], [7.18, 6.887, 6.088], [9.618, 8.591, 7.446], [3.546, 0.894, 12.652], [2.889, 2.609, 8.456], [0.962, 9.248, 10.01], [0.625, 3.397, 11.221], [7.712, 4.564, 9.708], [6.654, 5.325, 5.998], [0.023, 4.788, 11.712], [2.307, 5.9, 5.737], [6.117, 7.909, 5.357], [5.097, 5.053, 11.184], [0.992, 3.598, 6.93], [4.136, 4.352, 10.085], [8.722, 7.001, 5.528], [0.951, 6.712, 10.239], [6.251, 1.048, 8.504], [8.091, 9.01, 7.81], [5.211, 3.916, 12.347], [3.432, 8.661, 8.382], [2.077, 0.948, 10.562], [0.983, 0.363, 12.906], [0.709, 1.144, 8.378], [7.874, 3.24, 10.645], [4.889, 4.062, 7.51], [10.09, 6.019, 10.758], [2.571, 5.163, 8.211], [4.986, 8.916, 5.982], [2.405, 8.063, 12.113], [1.563, 0.101, 9.31], [7.526, 3.151, 13.279], [0.806, 8.001, 5.49], [0.138, 6.085, 7.155], [6.625, 2.439, 6.359], [5.184, 5.496, 16.308], [7.765, 0.699, 10.919], [10.029, 2.227, 11.557], [9.022, 0.899, 13.474], [9.06, 5.468, 9.654], [3.95, 7.709, 12.607], [2.778, 10.134, 8.375], [1.866, 7.996, 10.581], [1.266, 2.675, 8.265], [3.678, 4.028, 8.576], [6.469, 0.862, 6.879], [4.527, 6.455, 11.75], [4.918, 0.154, 12.255], [5.964, 1.292, 12.898], [7.447, 4.266, 8.14], [7.717, 10.283, 6.823], [4.834, 8.659, 7.588], [3.55, 8.438, 5.295], [6.683, 0.168, 9.798], [1.484, 5.181, 6.985], [7.299, 7.582, 7.573], [1.847, 2.874, 12.154], [7.576, 9.411, 9.294], [0.478, 10.254, 15.348], [5.354, 0.035, 5.954], [4.789, 9.103, 12.689], [2.321, 7.546, 5.918], [5.406, 2.982, 20.512], [6.958, 7.531, 13.326], [3.613, 4.394, 25.654], [6.058, 7.888, 25.701], [7.682, 1.094, 21.949], [6.378, 6.136, 23.889], [7.494, 0.888, 24.169], [3.707, 1.958, 16.382], [3.657, 6.133, 23.693], [9.703, 10.03, 19.692], [2.394, 7.874, 22.076], [8.911, 9.636, 23.692], [7.495, 4.387, 24.175], [8.865, 7.888, 25.65], [3.612, 0.889, 25.644], [2.246, 7.885, 24.171], [6.053, 0.884, 25.694], [8.822, 6.319, 18.205], [4.894, 8.053, 21.5], [3.374, 7.191, 16.786], [8.846, 9.647, 21.596], [10.346, 2.46, 19.678], [8.859, 0.89, 25.646], [7.906, 2.844, 19.832], [1.191, 7.833, 20.151], [10.159, 6.136, 25.278], [10.235, 8.038, 21.62], [2.246, 4.387, 24.175], [4.911, 9.634, 25.273], [6.376, 2.638, 23.887], [1.131, 9.637, 23.891], [6.503, 4.422, 19.528], [5.358, 5.743, 20.579], [6.057, 4.383, 25.705], [7.046, 9.631, 20.576], [8.905, 2.641, 23.693], [4.908, 6.135, 25.281], [2.243, 0.888, 24.173], [3.656, 2.644, 23.694], [9.228, 6.099, 21.597], [7.498, 7.886, 24.174], [3.754, 2.539, 21.579], [1.127, 6.136, 23.884], [10.205, 0.9, 21.787], [2.552, 2.319, 19.988], [7.732, 7.759, 22.022], [9.138, 2.816, 21.592], [8.863, 4.394, 25.651], [3.659, 9.634, 23.688], [1.126, 2.637, 23.884], [2.397, 0.926, 22.066], [2.534, 6.465, 19.937], [9.478, 2.17, 16.91], [10.295, 4.437, 21.626], [1.05, 0.881, 20.307], [10.201, 6.563, 19.585], [10.158, 9.635, 25.28], [3.662, 6.223, 21.505], [0.808, 7.884, 25.701], [0.802, 0.888, 25.702], [4.908, 2.636, 25.28], [2.955, 4.364, 22.022], [0.806, 4.384, 25.701], [7.434, 0.527, 18.516], [3.615, 7.887, 25.643], [3.659, 9.609, 21.611], [10.157, 2.637, 25.278], [6.452, 7.641, 20.195], [7.774, 4.354, 22.101], [6.467, 1.108, 20.2], [6.382, 9.635, 23.881], [8.905, 6.138, 23.692], [1.571, 5.802, 13.672], [2.86, 4.724, 15.683], [7.979, 4.453, 17.946], [4.57, 3.828, 16.508], [0.147, 8.76, 16.555], [8.024, 8.249, 18.711], [10.396, 4.649, 17.789], [8.658, 7.368, 13.334], [8.312, 1.989, 12.078], [9.427, 3.234, 18.233], [7.874, 5.952, 20.094], [3.21, 1.801, 18.148], [9.602, 8.94, 13.739], [5.338, 3.163, 14.862], [9.238, 7.11, 11.596], [3.328, 3.723, 17.996], [9.272, 9.875, 17.124], [6.403, 6.312, 18.285], [3.86, 7.153, 14.132], [5.018, 8.366, 18.812], [1.247, 7.681, 15.439], [2.458, 6.329, 15.006], [1.021, 8.562, 18.047], [5.772, 3.412, 17.756], [2.17, 9.656, 20.202], [1.69, 0.866, 18.141], [4.584, 0.918, 18.837], [4.889, 0.685, 21.496], [5.914, 8.33, 16.146], [9.486, 7.374, 16.57], [5.097, 7.36, 17.286], [9.024, 5.99, 14.265]]}, "structure_after_r2SCAN": {"cell_angstrom": [10.5, 10.5, 31.0], "elements": "Si Si O O Si O O Si O Si Si Si O O O O Si Si O O O O Si O O O O O Si O Si O O O O O Si O Si O Si O O O O O O O O O Si O Si Si Si Si O Si O O O O O Si Si O O O O O O Si O O O O O O Hf O O O O O Hf O O Hf O Hf O O Hf O O O Hf Hf O Hf Hf O O Hf O O O O Hf Hf O Hf Hf Hf O O O O Hf O O O O O O O Hf O Hf Hf O O Hf O O O O Hf Hf Hf O Hf O O O O O W W O O W Mo W O W O O O O O O O O O Mo O O O O O O O O W O", "tags": "10011110111001011101001010100101101010011100011111101000111000010011101011221221211222222111112112122221121222212121111222111111212221212121112211111111111111111111111111111111", "positions_angstrom": [[5.834, 3.034, 13.45], [10.06, 7.42, 6.394], [2.42, 7.739, 7.532], [3.334, 7.995, 9.822], [10.189, 10.503, 13.897], [0.742, 3.444, 9.617], [6.483, 5.474, 10.368], [6.4, 3.985, 6.94], [5.312, 0.064, 10.688], [2.053, 1.216, 12.153], [8.139, 10.296, 18.572], [7.18, 6.887, 6.088], [9.618, 8.591, 7.446], [3.51, 0.842, 12.688], [2.889, 2.609, 8.456], [0.965, 9.257, 9.996], [0.618, 3.383, 11.229], [7.709, 4.648, 9.703], [6.654, 5.325, 5.998], [0.057, 4.772, 11.757], [2.307, 5.9, 5.737], [6.117, 7.909, 5.357], [5.098, 5.154, 11.168], [0.992, 3.598, 6.93], [4.14, 4.411, 10.073], [8.722, 7.001, 5.528], [0.952, 6.759, 10.387], [6.251, 1.048, 8.504], [8.091, 9.01, 7.81], [5.24, 4.036, 12.336], [3.432, 8.661, 8.382], [2.094, 0.941, 10.568], [0.898, 0.363, 12.878], [0.709, 1.144, 8.378], [7.826, 3.325, 10.66], [4.889, 4.062, 7.51], [10.092, 6.042, 10.878], [2.571, 5.163, 8.211], [4.986, 8.916, 5.982], [2.527, 8.28, 12.09], [1.568, 0.109, 9.316], [7.502, 3.23, 13.28], [0.806, 8.001, 5.49], [0.138, 6.085, 7.155], [6.625, 2.439, 6.359], [4.866, 5.692, 16.426], [7.742, 0.775, 10.894], [9.956, 2.263, 11.522], [8.926, 0.981, 13.399], [9.084, 5.514, 9.716], [4.012, 7.806, 12.67], [2.778, 10.134, 8.375], [1.894, 8.047, 10.623], [1.266, 2.675, 8.265], [3.678, 4.028, 8.576], [6.469, 0.862, 6.879], [4.565, 6.561, 11.761], [4.931, 0.208, 12.286], [5.931, 1.429, 12.86], [7.447, 4.266, 8.14], [7.717, 10.283, 6.823], [4.834, 8.659, 7.588], [3.55, 8.438, 5.295], [6.666, 0.178, 9.813], [1.484, 5.181, 6.985], [7.299, 7.582, 7.573], [1.82, 2.836, 12.162], [7.562, 9.423, 9.29], [0.224, 10.55, 15.391], [5.354, 0.035, 5.954], [4.941, 9.159, 12.744], [2.321, 7.546, 5.918], [4.89, 3.484, 20.562], [7.026, 7.387, 13.547], [3.01, 4.942, 25.749], [5.456, 8.437, 25.797], [7.141, 1.597, 22.052], [5.775, 6.685, 23.985], [6.892, 1.437, 24.264], [3.412, 2.217, 16.452], [3.054, 6.682, 23.788], [9.292, 10.489, 19.781], [1.853, 8.418, 22.171], [8.309, 10.184, 23.788], [6.893, 4.936, 24.271], [8.263, 8.437, 25.745], [3.009, 1.438, 25.74], [1.644, 8.434, 24.266], [5.451, 1.432, 25.79], [8.402, 6.832, 18.369], [4.342, 8.64, 21.507], [3.039, 7.45, 16.726], [8.306, 10.186, 21.695], [9.94, 3.008, 19.754], [8.257, 1.439, 25.741], [7.476, 3.227, 19.96], [0.714, 8.372, 20.27], [9.557, 6.685, 25.374], [9.721, 8.588, 21.749], [1.644, 4.936, 24.271], [4.309, 10.183, 25.368], [5.774, 3.187, 23.982], [0.529, 10.186, 23.986], [6.165, 4.948, 19.986], [4.905, 6.293, 20.83], [5.454, 4.932, 25.8], [6.514, 10.149, 20.675], [8.303, 3.19, 23.788], [4.306, 6.683, 25.376], [1.641, 1.437, 24.269], [3.054, 3.193, 23.79], [8.761, 6.717, 21.745], [6.895, 8.434, 24.27], [3.231, 3.079, 21.656], [0.525, 6.684, 23.979], [9.673, 1.428, 21.853], [2.147, 2.764, 19.976], [7.199, 8.326, 22.139], [8.627, 3.299, 21.718], [8.261, 4.942, 25.746], [3.057, 10.182, 23.784], [0.524, 3.185, 23.979], [1.833, 1.507, 22.136], [2.078, 7.029, 20.024], [8.938, 2.704, 16.988], [9.697, 4.966, 21.828], [0.55, 1.39, 20.382], [9.768, 7.036, 19.751], [9.556, 10.184, 25.375], [3.147, 6.768, 21.622], [0.206, 8.433, 25.796], [0.2, 1.437, 25.798], [4.306, 3.185, 25.375], [2.423, 4.899, 22.083], [0.204, 4.933, 25.796], [7.055, 0.965, 18.604], [3.013, 8.436, 25.739], [3.132, 10.179, 21.726], [9.555, 3.186, 25.373], [5.93, 8.187, 20.274], [7.09, 4.818, 22.049], [5.979, 1.593, 20.232], [5.78, 10.184, 23.977], [8.303, 6.687, 23.788], [1.237, 6.506, 13.613], [2.487, 4.974, 15.442], [7.524, 4.985, 18.279], [4.469, 3.973, 16.614], [-0.186, 9.065, 16.616], [7.59, 8.748, 18.786], [9.921, 5.142, 17.853], [8.728, 7.313, 13.556], [8.246, 2.076, 12.069], [8.961, 3.735, 18.34], [7.422, 6.619, 20.26], [2.81, 2.144, 18.198], [9.51, 9.031, 13.752], [5.257, 3.297, 14.884], [9.198, 7.032, 11.776], [3.14, 4.082, 17.952], [8.974, 10.285, 17.18], [5.882, 6.681, 18.493], [3.784, 7.266, 14.158], [4.572, 8.813, 18.746], [0.934, 7.989, 15.616], [2.23, 6.627, 15.009], [0.62, 8.914, 18.156], [5.646, 3.476, 17.779], [1.687, 10.195, 20.282], [1.255, 1.302, 18.138], [4.128, 1.231, 18.951], [4.367, 1.234, 21.59], [5.663, 8.488, 16.18], [9.051, 7.757, 16.624], [4.731, 7.661, 17.348], [9.145, 5.958, 14.496]]}, "run_times": ["melt and quench of 2 cells with the learned potential PET-MAD, 64 runs (176 atoms): 2,081 to 5,469 s each on 4 vCPUs (AMD EPYC, Intel Xeon).", "r²SCAN relaxation, 127 runs (176 atoms): 154 to 815 s each on 16 vCPUs (AMD EPYC, Intel Xeon).", "HSE06 single point, 4 runs (176 atoms): 682 to 804 s each on 16 vCPUs (AMD EPYC, Intel Xeon)."]}